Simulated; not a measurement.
{"formula": "K2TcOCl5", "space_group": "Pnma", "property": "Bader charges", "method": {"name": "r²SCAN+rVV10, with Bader's analysis of the density", "program": "our DFT code", "known_error": "In our tests on over 100 crystals, our DFT code's and VASP's mean charges of an element differed by 0.01 e in the median, and by about 0.3 e at most, in perchlorates, where our DFT code's match a calculation with all the electrons."}, "notes": ["Sites are numbered by element in the order of the structure's list, and are given only where an element's atoms differ by 0.05 e or more.", "A Bader charge is not an oxidation state: in a salt it's usually smaller, and in an alloy it also counts how the atoms share the space.", "Our own script averages the atoms' charges, and gives any maximum of the density on a bond between two like atoms of a non-metal or metalloid to those atoms."], "caution": "The crystal's structure or ground state is in some doubt; see the notes after the results.", "values": {"mean_charges_e": {"K": 0.87, "Tc": 1.91, "O": -0.6, "Cl": -0.61}, "charges_of_unlike_sites_e": {"Cl1": -0.7, "Cl2": -0.58, "Cl3": -0.59, "Cl4": -0.59}, "mean_basin_volumes_Å3": {"K": 20.4, "Tc": 11.7, "O": 16.1, "Cl": 28.8}}, "structure": {"cell": {"a": 12.925, "b": 9.872, "c": 6.673}, "sites": [["K", "8d", 0.1434, 0.0007, 0.166], ["Tc", "4c", 0.408, 0.25, 0.1629], ["O", "4c", 0.0062, 0.25, 0.4913], ["Cl", "4c", 0.2501, 0.25, 0.3958], ["Cl", "4c", 0.2764, 0.25, 0.9148], ["Cl", "4c", 0.5, 0.25, 0.4717], ["Cl", "8d", 0.1058, 0.5099, 0.6841]], "relaxed_in": "r²SCAN+rVV10", "starting_structure": "a calculated one from the Materials Project"}, "ground_state": {"method": "r²SCAN+rVV10", "program": "our DFT code", "energy_above_hull_meV_per_atom": 50, "magnetic_order": "none"}, "notes_on_the_results": {"notes": ["The remaining notes are on the crystal's structure and ground state.", "At its size, the gap in r²SCAN+rVV10 is typically 20 to 40% too narrow, by our tests, and can be under half the real one."]}, "run_times": {"this_property": ["Our DFT code, r²SCAN+rVV10 single point with Bader charges (36 atoms, 48 k-points): 36 s on 16 vCPUs (AMD EPYC)."]}}